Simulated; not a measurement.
{"series": "Permittivity and gap: perovskite AZrO₃ with 1 Ge for Zr in 8 formula units, stress-free", "what_changes": "A", "about": "These values are gathered from the members' own records, and the series may have further members that aren't given here. A pair of members is compared in the methods that have both. The methods disagree on it if two put it in opposite orders, each by more than any stated margin, and it's otherwise too close to tell if one is within that margin. Signs are counted likewise. A percentage is null where the mean size is within the margin. Agreement between methods doesn't show that they're right.", "quantities": [{"quantity": "1000 over the mean static permittivity", "methods_and_checks": ["DFT in VASP at 0 K, in small ordered cells, from structures that the learned potential PET-MAD proposed. Each functional has its own relaxations. A ferroelectric cell's permittivity is that of one frozen domain. So a dopant or strain that makes it more polar can lower it here, and yet raise it at room temperature, by bringing the Curie point nearer. No such permittivity has a check against measurements. Of the checks against measurements that bear on such cells, r²SCAN+rVV10 passed 2 and missed 1, as the members' records say. It missed the check of changes with doping and alloying. A doped cell is one arrangement in one shape of cell, either of which can decide the sign of a change."], "members": [{"member": "Ba", "note": "Its own record lists a doubt.", "r²SCAN+rVV10": 20.7, "PBEsol": 18.4, "LDA": 21.4}, {"member": "Sr", "r²SCAN+rVV10": 26.3, "PBEsol": 24.7, "LDA": 27.5}], "agreement": {"margin": 0.4, "all methods": {"on_each_member's_sign": {"agree": 2, "disagree": 0}, "on_each_pair's_order": {"agree": 1, "disagree": 0}}, "PBEsol against r²SCAN+rVV10": {"on_each_member's_sign": {"agree": 2, "disagree": 0}, "on_each_pair's_order": {"agree": 1, "disagree": 0}, "mean_difference": -1.95, "mean_absolute_difference_as_percent_of_the_mean_size": 8.3, "mean_absolute_difference_in_changes_between_members_as_percent_of_their_mean_size": 12.5}, "LDA against r²SCAN+rVV10": {"on_each_member's_sign": {"agree": 2, "disagree": 0}, "on_each_pair's_order": {"agree": 1, "disagree": 0}, "mean_difference": 0.95, "mean_absolute_difference_as_percent_of_the_mean_size": 4.0, "mean_absolute_difference_in_changes_between_members_as_percent_of_their_mean_size": 8.9}}}, {"quantity": "the permittivity between fields of ±1 MV/cm along the most polarisable axis", "methods_and_checks": ["DFT in VASP at 0 K, in small ordered cells, from structures that the learned potential PET-MAD proposed. Each functional has its own relaxations. For such cells it has no check against measurements. A doped cell is one arrangement in one shape of cell, either of which can decide the sign of a change."], "members": [{"member": "Ba", "note": "Its own record lists a doubt.", "r²SCAN+rVV10": 47.2, "PBEsol": 53.6, "LDA": 46.5}, {"member": "Sr", "r²SCAN+rVV10": 38.5, "PBEsol": 41.1, "LDA": 36.5}], "agreement": {"margin": 1.4, "all methods": {"on_each_member's_sign": {"agree": 2, "disagree": 0}, "on_each_pair's_order": {"agree": 1, "disagree": 0}}, "PBEsol against r²SCAN+rVV10": {"on_each_member's_sign": {"agree": 2, "disagree": 0}, "on_each_pair's_order": {"agree": 1, "disagree": 0}, "mean_difference": 4.5, "mean_absolute_difference_as_percent_of_the_mean_size": 10.5, "mean_absolute_difference_in_changes_between_members_as_percent_of_their_mean_size": 43.7}, "LDA against r²SCAN+rVV10": {"on_each_member's_sign": {"agree": 2, "disagree": 0}, "on_each_pair's_order": {"agree": 1, "disagree": 0}, "mean_difference": -1.35, "mean_absolute_difference_as_percent_of_the_mean_size": 3.2, "mean_absolute_difference_in_changes_between_members_as_percent_of_their_mean_size": 14.9}}}, {"quantity": "the gap, in eV", "methods_and_checks": ["DFT in VASP at 0 K, in small ordered cells, from structures that the learned potential PET-MAD proposed. Each functional has its own relaxations, but for the hybrids and any G₀W₀, which are on the r²SCAN+rVV10 structures. Of the checks against measurements that bear on such cells, HSE06 passed 1 and missed none, as the members' records say. A doped cell is one arrangement in one shape of cell, either of which can decide the sign of a change."], "members": [{"member": "Ba", "note": "Its own record lists a doubt.", "r²SCAN+rVV10": 3.81, "PBEsol": 3.31, "LDA": 3.34, "HSE06": 4.84, "dielectric-dependent hybrid": 5.16}, {"member": "Sr", "r²SCAN+rVV10": 4.31, "PBEsol": 3.78, "LDA": 3.83, "HSE06": 5.38, "dielectric-dependent hybrid": 5.81}], "agreement": {"margin": 0.02, "all methods": {"on_each_member's_sign": {"agree": 2, "disagree": 0}, "on_each_pair's_order": {"agree": 1, "disagree": 0}}, "PBEsol against r²SCAN+rVV10": {"on_each_member's_sign": {"agree": 2, "disagree": 0}, "on_each_pair's_order": {"agree": 1, "disagree": 0}, "mean_difference": -0.515, "mean_absolute_difference_as_percent_of_the_mean_size": 12.7, "mean_absolute_difference_in_changes_between_members_as_percent_of_their_mean_size": 6.0}, "LDA against r²SCAN+rVV10": {"on_each_member's_sign": {"agree": 2, "disagree": 0}, "on_each_pair's_order": {"agree": 1, "disagree": 0}, "mean_difference": -0.475, "mean_absolute_difference_as_percent_of_the_mean_size": 11.7, "mean_absolute_difference_in_changes_between_members_as_percent_of_their_mean_size": 2.0}, "HSE06 against r²SCAN+rVV10": {"on_each_member's_sign": {"agree": 2, "disagree": 0}, "on_each_pair's_order": {"agree": 1, "disagree": 0}, "mean_difference": 1.05, "mean_absolute_difference_as_percent_of_the_mean_size": 25.9, "mean_absolute_difference_in_changes_between_members_as_percent_of_their_mean_size": 8.0}, "dielectric-dependent hybrid against r²SCAN+rVV10": {"on_each_member's_sign": {"agree": 2, "disagree": 0}, "on_each_pair's_order": {"agree": 1, "disagree": 0}, "mean_difference": 1.43, "mean_absolute_difference_as_percent_of_the_mean_size": 35.1, "mean_absolute_difference_in_changes_between_members_as_percent_of_their_mean_size": 30.0}}}]}